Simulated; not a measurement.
{"formula": "VSb2O5", "space_group": "C2/c", "property": "dielectric response", "method": {"name": "r²SCAN+U (U = 1 eV on V) finite displacements for the vibrations and the Born charges, by forces and Berry phases, and HSE06 perturbation theory for the electronic permittivity, at 0 K, in its magnetic order and averaged over that order's domains", "program": "dft", "known_error": "In our tests of this method on magnetic insulators in which HSE06 gave a value, most of them with a U, the electronic permittivity was typically 5% from the measured one (12 crystals, whose mean errors reached 10%), and the static one typically 7% (15, many measured at room temperature, whose mean errors reached 21%)."}, "notes": ["Perturbation theory here doesn't take r²SCAN with spin, so the electronic permittivity is HSE06's, on the same structure.", "The indices and the reflectance, at normal incidence, hold well below the gap and above the vibrations, and the polarisability is by Clausius and Mossotti's relation. A single permittivity is a mean over directions, and the single index and the reflectance follow from the mean electronic permittivity. The principal indices are listed lowest first, and the birefringence is their spread.", "Tensors have x along a and y in the plane of a and b, and a Born tensor is that of the atom at its site's listed position, with a row for each direction of the field. An element's sites are numbered in the structure's order.", "The listed frequencies are harmonic, at Γ and transverse, with each degenerate set given once. Stability away from Γ wasn't calculated.", "The values leave out spin–orbit coupling.", "The remaining notes are on the crystal's structure and ground state.", "r²SCAN+U can choose the wrong magnetic order, or give one to a crystal that really has none.", "A U can give moments to a compound with one d electron that really has none, as it does the metal SrVO₃, and VO₂, whose ions really pair."], "structure": {"cell": {"a": 18.068, "b": 4.887, "c": 5.511, "beta": 95.34}, "sites": [["V", "4e", 0, 0.1297, 0.25], ["Sb", "8f", 0.161, 0.2182, 0.6516], ["O", "4e", 0, 0.4563, 0.25], ["O", "8f", 0.0708, 0.0006, 0.0239], ["O", "8f", 0.2055, 0.09, 0.3528]], "relaxed_in": "r²SCAN+U (U = 1 eV on V)", "starting_structure": "a measured one from the Crystallography Open Database"}, "values": {"static_permittivity": 10.3, "electronic_permittivity": 4.3, "ionic_permittivity": 5.96, "refractive_index": 2.07, "principal_refractive_indices": [2.007, 2.098, 2.118], "birefringence": 0.111, "reflectance_below_the_gap": 0.122, "electronic_polarisability_Å3_per_formula_unit": 15.2, "static_permittivity_tensor": [[14.2, 0, -1.0], [0, 6.57, 0], [-1.0, 0, 10.0]], "electronic_permittivity_tensor": [[4.4, 0, 0], [0, 4.03, 0], [0, 0, 4.48]], "born_charges_e": [{"site": "V", "mean": 3.35, "tensor": [[3.23, 0, -0.1], [0, 3.37, 0], [-0.08, 0, 3.46]]}, {"site": "Sb", "mean": 3.6, "tensor": [[4.18, 0.71, 0.15], [0.35, 3.06, -0.05], [0.14, -0.35, 3.56]]}, {"site": "O1", "mean": -1.42, "tensor": [[-0.9, 0, 0.03], [0, -2.7, 0], [0.03, 0, -0.66]]}, {"site": "O2", "mean": -2.24, "tensor": [[-3.14, 0.78, -0.36], [0.53, -1.31, -0.17], [-0.19, -0.08, -2.29]]}, {"site": "O3", "mean": -2.32, "tensor": [[-2.21, -0.42, 0.24], [-0.57, -2.09, -0.78], [0.07, -1.69, -2.67]]}], "infrared_active_frequencies_cm-1": [58, 83, 124, 146, 159, 190, 190, 229, 260, 281, 360, 412, 425, 428, 518, 549, 551, 610, 658, 664, 986], "permittivity_that_each_adds": [0.04, 0.97, 1.1, 0.09, 0.03, 0.11, 0.03, 0.29, 0.06, 0.07, 0.0, 0.4, 0.86, 0.36, 0.67, 0.0, 0.41, 0.04, 0.2, 0.14, 0.09], "other_optical_frequencies_cm-1": [51, 83, 104, 129, 131, 149, 179, 182, 220, 263, 276, 303, 316, 334, 430, 454, 460, 481, 543, 593, 605, 690, 712, 1015], "highest_polar_longitudinal_frequency_cm-1": 1024}, "ground_state": {"method": "r²SCAN+U", "program": "dft", "energy_above_hull_meV_per_atom": 15, "magnetic_order": "antiferromagnetic"}, "notes_on_the_results": {"notes": ["Of the 5.96 that the ions add to the mean permittivity, 1.10 comes from the vibration at 124 cm⁻¹ (kinetic energy 70% O and 25% Sb), 0.97 from that at 83 cm⁻¹ (39% O, 32% V and 28% Sb) and 0.86 from that at 425 cm⁻¹ (64% O, 23% V and 13% Sb). The polar vibrations' mean frequency, weighted by what each adds and taken over inverse squares, is 156 cm⁻¹. That leaves out those under 83 cm⁻¹, which together add only 0.04.", "The lowest optical vibration's kinetic energy is 53% Sb and 41% O, and the highest one's 75% O and 25% V.", "The structure's symmetry forbids piezoelectricity.", "For comparison, the crystal was relaxed again and calculated wholly in PBEsol, with a U of 2.4 eV on V. Its volume there is 4.1% smaller. Its gap on the k-mesh is then 2.01 eV. That gives a mean electronic permittivity of 5.27 and a static one of 14.1, with the lowest vibration at 48 cm⁻¹. That relaxation, and any run in PBEsol with phonons or Berry phases, count in this record's times, but not in its values."]}, "run_times": {"this_property": ["r²SCAN+U finite-difference Γ-point phonons with their ground state (32 atoms, 36 k-points, spin-polarised): 19 min on 16 vCPUs (AMD EPYC).", "r²SCAN+U single point with Berry-phase polarisation, 49 runs (32 atoms, 54 k-points, spin-polarised): 26 s to 1.8 min each on 16 vCPUs, summing to 48 min.", "HSE06 single point (32 atoms, 12 k-points, spin-polarised): 9.8 min on 16 vCPUs (AMD EPYC).", "HSE06 DFPT permittivity and Born charges with their ground state (32 atoms, 12 k-points, further k-points of its own for the field's response, spin-polarised): 7.3 min on 32 vCPUs (AMD EPYC).", "PBEsol+U single point, 3 runs (32 atoms, spin-polarised): from 12 s (20 k-points) to 34 s (84 k-points) on 16 vCPUs (AMD EPYC), summing to 58 s.", "PBEsol+U search for the lowest filling of the orbitals (32 atoms, 6 k-points, spin-polarised, light settings): 16 s on 4 vCPUs (AMD EPYC).", "PBEsol+U relaxation (32 atoms, 20 k-points, spin-polarised, 10 steps): 39 s on 16 vCPUs (AMD EPYC).", "PBEsol+U single point with band energies, 3 runs (32 atoms, 84 k-points, spin-polarised): from 36 s (bands at 30 k-points) to 60 s (bands at 46 k-points) on 16 vCPUs (AMD EPYC), summing to 2.4 min.", "PBEsol+U DFPT Γ-point phonons, permittivity and Born charges with their ground state (32 atoms, 36 k-points, further k-points of its own for the field's response, spin-polarised): 4.8 min on 16 vCPUs (AMD EPYC).", "Together these used 27 vCPU-hours."]}}